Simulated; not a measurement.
{"formula": "SrCuScSeS2", "space_group": "Cmcm", "property": "spin–orbit splittings at the band edges", "method": {"name": "r²SCAN with spin–orbit coupling", "program": "dft", "known_error": "In our tests on 11 semiconductors with no atom heavier than tellurium, r²SCAN's split-off energies were typically 5% under the measured ones (in Carrier and Wei, arXiv:cond-mat/0403409), while its gaps are usually too narrow, and its spin splittings have had only one test against measurement (Sakano et al., arXiv:1205.3005)."}, "notes": ["The bands, and so the gap, were made self-consistent with spin–orbit coupling, with no atom moved.", "The crystal has an inversion, which with time reversal keeps every level twofold, so no band's spins are split.", "Coordinates of k are in the reciprocal axes of the conventional cell.", "The remaining notes are on the crystal's structure and ground state.", "r²SCAN puts Cu's and Ag's filled d levels too high, so such a compound's gap is typically 0.6 to 1.1 eV too narrow, and can close."], "structure": {"cell": {"a": 3.869, "b": 13.177, "c": 10.028}, "sites": [["Sr", "4c", 0, 0.2385, 0.25], ["Cu", "4c", 0, 0.5299, 0.25], ["Sc", "4a", 0, 0, 0], ["Se", "4c", 0, 0.9184, 0.25], ["S", "8f", 0, 0.3725, 0.562]], "relaxed_in": "r²SCAN", "starting_structure": "a calculated one from the Open Quantum Materials Database"}, "values": {"r²SCAN_gap_without_the_coupling_eV": 1.06, "r²SCAN_gap_with_the_coupling_eV": 1.04, "valence_top_at": "Γ", "conduction_bottom_at": "zone-boundary point k = (0, 1, 0)", "valence_spin_splitting_meV": 0, "valence_spin_splitting_coefficient_α_eV_Å": 0, "conduction_spin_splitting_meV": 0, "conduction_spin_splitting_coefficient_α_eV_Å": 0}, "ground_state": {"method": "r²SCAN", "program": "dft", "energy_above_hull_meV_per_atom": 24, "magnetic_order": "none"}, "notes_on_the_results": {"notes": ["Without the coupling, neither edge is a threefold level that lies clear of the other bands, so no split-off energy is given."]}, "run_times": {"this_property": ["r²SCAN+SOC single point with band energies (12 atoms, 48 k-points, with a search for the band edges over many further k-points): 12 s on 16 vCPUs (AMD EPYC)."]}}